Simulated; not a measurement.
{"formula": "Hf2CuZn", "space_group": "Amm2", "property": "electric field gradients and quadrupole couplings", "method": {"name": "r²SCAN", "program": "dft", "known_error": "In our tests on 74 crystals, 83 quadrupole couplings of various elements lay typically 10% from the measured ones, and within 25% four times in five, though small ones can be far off."}, "notes": ["The gradients are for atoms at rest. Vzz is the tensor's principal value of largest size. A coupling is the size of eQVzz/h, for the isotope's tabulated quadrupole moment Q (Stone, IAEA, INDC(NDS)-0833, 2021). A site's number counts its element's sites in the structure's order.", "Spin–orbit coupling is left out, which can move the gradients at and beside Hf. In our tests it moved some heavy elements' by next to nothing, and Bi's in Bi₂Se₃ by over half."], "caution": "Some of these results are doubtful; see the notes after them.", "values": {"sites": {"Hf1": {"Vzz_1e21_V_per_m2": -16.0, "asymmetry": 0.2, "isotope": "177Hf", "quadrupole_coupling_size_MHz": 1302, "highest_NQR_line_MHz": 278}, "Hf2": {"Vzz_1e21_V_per_m2": -13.3, "asymmetry": 0.07, "isotope": "177Hf", "quadrupole_coupling_size_MHz": 1084, "highest_NQR_line_MHz": 232}, "Cu": {"Vzz_1e21_V_per_m2": 6.08, "asymmetry": 0.08, "Vzz_axis": "along b", "isotope": "63Cu", "quadrupole_coupling_size_MHz": 32.4, "highest_NQR_line_MHz": 16.2}, "Zn": {"Vzz_1e21_V_per_m2": 7.43, "asymmetry": 0.05, "isotope": "67Zn", "quadrupole_coupling_size_MHz": 21.9, "highest_NQR_line_MHz": 6.57}}}, "structure": {"cell": {"a": 4.083, "b": 3.291, "c": 10.417}, "sites": [["Hf", "2a", 0, 0, 0], ["Hf", "2b", 0.5, 0, 0.3168], ["Cu", "2a", 0, 0, 0.7296], ["Zn", "2b", 0.5, 0, 0.5894]], "relaxed_in": "r²SCAN", "starting_structure": "a calculated one from the Alexandria database"}, "ground_state": {"method": "r²SCAN", "program": "dft", "energy_above_hull_meV_per_atom": 59, "magnetic_order": "none"}, "notes_on_the_results": {"notes": ["By Löwdin's projections, Cu's d orbitals hold 9.63 electrons, and dxy + dx²−y² − (dxz + dyz)/2 − dz² is −0.03, with z along the axis of Vzz. These counts move charge from anions to cations, so they compare only between sites with like neighbours, and to about 0.03 electron. A positive imbalance makes Vzz more positive, but uneven p orbitals, which aren't counted, often outweigh it.", "At Hf1, Hf2 and Zn, a coarser mesh of k-points may change the gradient by up to a quarter, or by 0.04 × 10²¹ V/m² where it is small."]}, "run_times": {"this_property": ["r²SCAN single point with electric field gradients, 2 runs (4 atoms): 15 s (5,832 k-points) and 92 s (14,592 k-points) on 16 vCPUs.", "r²SCAN single point (4 atoms, 3,072 k-points): 2.7 min on 4 vCPUs (Intel Xeon).", "Together these used 39 vCPU-minutes."]}}